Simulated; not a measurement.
{"formula": "CsLiTiBr6", "space_group": "P312", "property": "effective masses", "method": {"name": "r²SCAN+rVV10 without spin–orbit coupling or phonons, as the bare bands' conductivity masses, averaged over each edge's carriers at 300 K", "program": "The DFT code and BoltzTraP2 26.3.1"}, "notes": ["A carrier's mass is the harmonic mean over directions.", "The distance to the next band is the least at one k-point, among the states within 0.1 eV of the edge.", "Values are capped at 50 mₑ. A heavier mass is only rough, and the interpolation's noise can make it far too light.", "Coordinates of k are in the reciprocal axes of the conventional cell.", "The remaining notes are on the crystal's structure and ground state.", "The gap of a halide in r²SCAN+rVV10 is typically 25 to 35% too narrow, by our tests."], "caution": "Some of these results are doubtful; see the notes after them.", "structure": {"cell": {"a": 6.72, "c": 8.084}, "sites": [["Cs", "1a", 0, 0, 0], ["Li", "1d", "1/3", "2/3", 0.5], ["Ti", "1f", "2/3", "1/3", 0.5], ["Br", "6l", 0.3731, 0.0186, 0.6804]], "relaxed_in": "r²SCAN+rVV10", "starting_structure": "a calculated one from the Alexandria database"}, "values": {"electron_mass_mₑ": 7.2, "electron_masses_by_direction_mₑ": {"in the ab plane": 5.1, "along c": 40}, "electron_density_of_states_mass_mₑ": 13, "effective_density_of_conduction_states_at_300_K_per_cm3": 1.2e+21, "conduction_bottom_at": "Γ", "distance_to_the_next_conduction_band_eV": 0.01, "hole_mass_mₑ": 5.1, "hole_masses_by_direction_mₑ": {"in the ab plane": 3.5, "along c": "over 50"}, "hole_density_of_states_mass_mₑ": 12, "effective_density_of_valence_states_at_300_K_per_cm3": 1.1e+21, "valence_top_at": "near k = (0.33, 0.33, 0.4)", "distance_to_the_next_valence_band_eV": 0.0}, "ground_state": {"method": "r²SCAN+rVV10", "program": "dft", "energy_above_hull_meV_per_atom": 71, "magnetic_order": "none"}, "notes_on_the_results": {"notes": ["Holes, whose edge lies at a point near k = (0.33, 0.33, 0.4): 3.47 mₑ in the ab plane and 59 along c, with a harmonic mean of 5.06. Their density-of-states mass, with all bands and valleys, is 12.4 mₑ. At the edge's own wavevector, the next band lies 0.16 eV lower. Among the states within 0.1 eV of the edge, that vertical distance falls to zero.", "HSE06 puts the valence top at Γ, so the holes' masses may differ from these.", "With spin–orbit coupling the valence top is at Γ, so the holes' masses may differ from these.", "A check of the slopes at some points suggests that the interpolation makes the holes about 9% too light."], "on_the_method": {"known_error": "We have no test on bands as narrow as its electrons' and holes', whose masses depend strongly on the functional, and whose real carriers often hop as small polarons."}}, "run_times": {"this_property": ["r²SCAN+rVV10 single point with band energies (9 atoms, 48 k-points, bands at 27 k-points): 23 s on 4 vCPUs (Intel Xeon).", "r²SCAN+rVV10 single point with band energies, 4 runs (9 atoms, 48 k-points): from 11 s (bands at 129 k-points) to 59 s (bands at 320 k-points) on 16 vCPUs (Intel Xeon), summing to 1.9 min.", "BoltzTraP2, band interpolation and Boltzmann transport (9 atoms, 8 bands, 276 irreducible k-points): 4 s on 4 vCPUs (AMD EPYC).", "Together these used 33 vCPU-minutes."]}}